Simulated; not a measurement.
{"formula": "HfRuGa", "space_group": "P-62m", "property": "orbital make-up of the electronic states", "method": {"name": "r²SCAN, with Löwdin's projections of the states", "program": "our DFT code", "known_error": "In our tests on 61 crystals, our DFT code and VASP agreed within 0.05 eV on a centre and 1 point on a share nine times in ten, but another choice of orbitals often changes a share by 10 to 60% of itself, and typically moves a centre by 0.1 eV, or by 0.3 for an early metal's d and 0.7 for a metal's p."}, "notes": ["Our DFT code projects the states on free atoms' orbitals, made orthogonal by Löwdin's method, and our own script averages over energy, so counts and shares are approximate.", "A shell's centre is the mean energy of the middle 80% of its filled states, over all its element's atoms, and its marks are the means around their 10% and 90% points. Its count includes its share of the bonds, so a formally empty shell has one too.", "Energies are from the Fermi level, and states are counted down to −12 eV, or −17 for Hf 5d, Ga 4s and Ga 4p. A shell may have gaps between its marks, so its centre is a mean and needn't be a level. Weight in a distant band can pull a mark far out, and the centre too.", "Densities of states are of both spins, and are converged to about 5%, except beside narrow peaks and in dips. Those at the Fermi level are averaged over about 0.1 eV, so beside a steep edge they take in its tail.", "The rest of the states lies in shells that aren't named, such as most elements' outer s, or in no orbital, as between the atoms. Most metals' empty p shells aren't projected on, so their neighbours' counts and shares take in part of that weight.", "These states are calculated without spin–orbit coupling, which would split Hf 5d."], "values": {"filled_shells": {"Hf 5d": {"electrons_per_atom": 3.0, "centre_eV": -2.54, "lower_mark_eV": -6.2, "upper_mark_eV": -0.6}, "Ru 4d": {"electrons_per_atom": 7.3, "centre_eV": -2.49, "lower_mark_eV": -4.4, "upper_mark_eV": -1.2}, "Ga 4s": {"electrons_per_atom": 1.1, "centre_eV": -7.36, "lower_mark_eV": -8.8, "upper_mark_eV": -3.4}, "Ga 4p": {"electrons_per_atom": 2.3, "centre_eV": -3.07, "lower_mark_eV": -5.7, "upper_mark_eV": -0.9}}, "states_at_the_fermi_level_per_eV_per_atom": 0.27, "mean_states_per_eV_per_atom_in_ranges_from_the_fermi_level": {"−1.5 to 0 eV": 0.62, "−0.3 to 0 eV": 0.33, "0 to 0.3 eV": 0.15, "0 to 1.5 eV": 0.56}, "shares_at_the_fermi_level_percent": {"Hf 5d": 55, "Ru 4d": 26, "Ga 4p": 11, "Ga 4s": 2, "the rest": 5}, "states_at_the_fermi_level_per_eV_per_atom_of_its_element": {"Hf 5d": 0.45, "Ru 4d": 0.22, "Ga 4s": 0.015, "Ga 4p": 0.091}}, "structure": {"cell": {"a": 7.04, "c": 3.373}, "sites": [["Hf", "3f", 0.4027, 0, 0], ["Ru", "3g", 0.7411, 0, 0.5], ["Ga", "1a", 0, 0, 0], ["Ga", "2d", "1/3", "2/3", 0.5]], "relaxed_in": "r²SCAN", "starting_structure": "a calculated one, made by putting other elements into a structure from the Materials Project or the Crystallography Open Database and relaxing it with the learned potential PET-OMat"}, "ground_state": {"method": "r²SCAN", "program": "our DFT code", "energy_above_hull_meV_per_atom": 0, "magnetic_order": "none"}, "notes_on_the_results": {"notes": ["Within 1.5 eV of the Fermi level the density of states, per eV and atom and averaged over about 0.1 eV, is highest (1.18) at the lower end of that range. Within 1.5 eV of the Fermi level it is lowest (0.13) at +0.20 eV."]}, "run_times": {"this_property": ["Our DFT code, r²SCAN single point with density of states (9 atoms, 396 k-points, 2,299-point k-mesh for the density of states): 25 s on 16 vCPUs (AMD EPYC)."]}}